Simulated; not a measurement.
{"formula": "PdGeF6", "space_group": "R-3", "property": "surface energy and band edges", "of": {"face": "(1 0 -1 1)", "termination": "half a plane of Pd, with F at 0.54 Å beneath it as cut"}, "method": {"name": "r²SCAN on a slab, with HSE06 for the band edges that are marked so", "program": "dft", "known_error": "Magnets with a gap are untested, and on ten faces of other crystals ionisation energies were on average 0.8 eV too low in r²SCAN and 0.4 eV off in HSE06, and up to 1.7 and 1.1 too low."}, "notes": ["The slab was started in the crystal's magnetic order, and no other was tried at the face.", "The band edges are the crystal's own, and leave out the face's states in the gap.", "The moments are sizes, for each element's outermost atoms, however deep those lie. Each is within a sphere whose radius is about 0.4 of its atom's shortest bond, so a change in that bond at the face changes the value by that alone.", "The cut leaves half of one plane on each side, and a face that ends in a whole plane can have very different values.", "The cut breaks 12.4 Pd–F (2.18 Å) bonds per nm², for the two new faces together.", "The slab's atoms weren't shaken in DFT, so any distortion that orders the orbitals at the face may have been missed. In our tests with a U on six faces whose ions have a choice of orbitals, shaking lowered two surface energies, by 12 and 23%.", "The slab is bare and stoichiometric. A learned potential (PET-OMat) chose its cut and starting positions, from which r²SCAN relaxed it, with its middle held. A reconstruction may have been missed.", "The remaining notes are on the crystal's structure and ground state.", "r²SCAN can choose the wrong magnetic order, or give one to a crystal that really has none."], "caution": "Some of these results are doubtful; see the notes after them.", "structure": {"cell": {"a": 5.009, "c": 13.786}, "sites": [["Pd", "3a", 0, 0, 0], ["Ge", "3b", 0, 0, 0.5], ["F", "18f", -0.0012, 0.2935, 0.5754]], "relaxed_in": "r²SCAN", "starting_structure": "a calculated one, made by putting other elements into a structure from the Materials Project or the Crystallography Open Database and relaxing it with the learned potential PET-OMat", "slab": {"atoms": 80, "thickness_A": 20.7, "surface_cell": {"a": 5.01, "b": 9.63, "gamma": 90.0}}}, "values": {"surface_energy_J_per_m2": 0.67, "ionisation_energy_eV": 9.39, "electron_affinity_eV": 6.87, "ionisation_energy_hse06_eV": 10.64, "electron_affinity_hse06_eV": 6.31, "gap_at_face_eV": 1.16, "filled_surface_states_above_valence_top_eV": 0.95, "empty_surface_states_below_conduction_bottom_eV": 0.41, "tensile_surface_stress_averaged_over_directions_N_per_m": -0.8, "outer_atoms_move_out_from_slab_middle_A": {"Pd": -1.3}, "moment_within_spheres_of_topmost_atoms_μB": {"Pd": 0.01}, "their_moment_within_spheres_in_the_crystal_μB": {"Pd": 1.47}}, "ground_state": {"method": "r²SCAN", "program": "dft", "energy_above_hull_meV_per_atom": 0, "magnetic_order": "antiferromagnetic"}, "notes_on_the_results": {"notes": ["Relaxing forms new Pd–F bonds of 2.02 Å in place of severed ones.", "It moves Pd atoms by up to 1.4 Å, so the values are of a face that has rearranged, and may no longer end as it was cut.", "The remaining notes are on the crystal's structure and ground state.", "Without a U, the gap in r²SCAN of a compound with moments on an open d shell can be several times too narrow."]}, "run_times": {"this_property": ["The learned potential PET-OMat, first guess at the structure, which DFT may not use (16 atoms): 10 s on 4 vCPUs (AMD EPYC).", "The learned potential PET-OMat, screening and relaxations of candidate slabs, 4 runs: from 97 s (at most 96 atoms, 1 face) to 10 min (at most 96 atoms, 11 faces) on 16 vCPUs, summing to 23 min.", "r²SCAN relaxation in a fixed cell, 6 runs (8 k-points, spin-polarised, cell with vacuum): from 65 s (48 atoms, 4 steps) to 1.7 min (80 atoms, 7 steps) on 16 vCPUs (AMD EPYC), summing to 8.0 min.", "r²SCAN single point, 4 runs (spin-polarised): from 17 s (16 atoms, 56 k-points) to 2.3 min (48 atoms, 8 k-points, cell with vacuum) on 4 vCPUs, summing to 3.4 min.", "r²SCAN single point, 8 runs (spin-polarised, cell with vacuum): from 27 s (48 atoms, 6 k-points) to 1.8 min (80 atoms, 12 k-points) on 16 vCPUs, summing to 8.3 min.", "r²SCAN single point with band energies, 3 runs (spin-polarised, cell with vacuum): from 2.5 min (80 atoms, 8 k-points, bands at 22 k-points) to 6.2 min (80 atoms, 12 k-points, bands at 22 k-points) on 16 vCPUs, summing to 12 min.", "r²SCAN single point with band energies (16 atoms, 32 k-points, bands at 1 k-point, spin-polarised): 8 s on 4 vCPUs (AMD EPYC).", "HSE06 single point (16 atoms, 32 k-points, spin-polarised): 16 s on 16 vCPUs (AMD EPYC).", "HSE06 single point, 3 runs (6 k-points, spin-polarised, cell with vacuum): from 2.2 min (48 atoms) to 6.9 min (64 atoms) on 16 vCPUs, summing to 13 min.", "Together these used 17 vCPU-hours.", "These runs were for 3 cuts of its faces together."]}}